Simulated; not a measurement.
{"fragment": "HCOOH", "formula": "CH2O2", "covered_by": "CH2CHCH2*, 3 in the cell, or 3.0 a nm²", "face": "Rh(111)", "about": "Part of a network of reactions for the thermal atomic layer deposition of Rh on itself. The slab was cut from the crystal at rev-vdW-DF2's lattice (a = 3.811 Å), and is 6.6 Å thick, with its lowest 50% of atoms held. In rev-vdW-DF2's tests of this slab with Cl, CO and an adatom, a finer k-mesh than the energies' moved an energy of adsorption by up to 0.01 eV (0.6%), a wider cell (where the site was the same) by 0.04 eV (2.1%), and more held layers by 0.06 eV (3.0%), where the percentages are of those energies' mean size. The clean slab has no moment in rev-vdW-DF2, but r²SCAN+rVV10 has a magnetic state that is 3 meV an atom lower, which isn't used.", "method": "Plane-wave PAW DFT in our DFT code. rev-vdW-DF2 made the structures and vibrations, from starts that learned potentials proposed, and r²SCAN+rVV10, optB88-vdW and RPBE are single points on those structures. optB88-vdW is close kin to rev-vdW-DF2, so their agreement shows little. RPBE has no dispersion, so it binds large fragments too weakly, to the slab and to each other. A star marks what is adsorbed. Energies are electronic, with no zero-point energy unless they say so. PET-MAD ran with D3 dispersion. The slab is Rh64, with its lowest 32 atoms held, in a cell of 1.01 nm² by 25 Å, with a dipole correction. Its k-mesh is 2×2 shifted for structures and 3×3 shifted for energies, which are extrapolated from a Gaussian smearing of 0.2 eV. Each energy had a search for lower electronic states. rev-vdW-DF2's also tested for a magnet, and the other methods have spin only where it found one. In a bond or a structure the slab's atoms are marked (s) and the layer's (l), and z is from the slab's highest atom under the layer alone. Atoms count as bonded within 1.22 times the sum of their covalent radii plus 0.1 Å, and hollows of different stacking aren't told apart. Wavenumbers are with the slab held still, so by the reduced mass the stretch of a bond to one of its atoms is too low, by up to about half where that atom is much the lighter. The layer is held still too, so the stretch of a heavy atom's bond to one of its light atoms can be several times too low. The layer's copies are spectators, and whatever the equation names is added to them. Every structure has that same count, which stay whole on the slab but are arranged anew, and its energy is taken against the layer alone, as its own search arranged it, which needn't be the lowest way. What is added can squeeze the spectators into the rest of a small cell, which can cost more than on a wide face at this coverage. Only a metal atom that is added, bare or in a complex, may bond to spectators, and not if one of its ligands is their like. Any other bond to one counts as another species, and so as another step. Whether such a layer would form, or last at a process's temperature, isn't tested here.", "the_layer_alone_in_rev-vdW-DF2": {"copies_by_their_bonds": {"C to 1 Rh (×3)": 3}}, "known_errors": ["Against 9 binding energies of H, O and small molecules on Ru, Rh and Ir, derived from measurements, the mean absolute error was 0.33 eV (29% of the mean size) in rev-vdW-DF2, 0.49 (43%) in r²SCAN+rVV10, 0.33 (29%) in optB88-vdW and 0.29 (25%) in RPBE. In rev-vdW-DF2, all of them were too strong. RPBE's error is mostly that of NH₃ and two alkanes, which it binds too weakly or not at all. In rev-vdW-DF2, 7 differences between them of over 0.2 eV (0.61 on average) were 25% off, and 100% had the right sign. So rev-vdW-DF2 missed our pass mark (0.2 eV and 25%, with differences under 50% off and 85% right in sign). Trends between faces are barely tested. No measured case had a halogen, a precursor or a large ligand, or was on Mo or a compound.", "That check is of clean faces. Among spectators only two values were checked, water's binding among O on Ru and CO's barrier to burning among O on Rh (with 0.44 of a layer, against the measured 0.5), and the mean absolute error was 0.18 eV (20% of the mean size) in rev-vdW-DF2, 0.33 (37%) in r²SCAN+rVV10, 0.18 (21%) in optB88-vdW and 0.27 (30%) in RPBE. These are too few for a pass.", "A lower arrangement may exist. A fragment that is no step's reactant has seldom had such a start.", "Of 161 random states and tops on covered faces, a search twice as long from another seed found one lower by over 0.1 eV for 29 (18%), by 1.12 eV at most, and only a higher one for 25. It found one for 1 of the 2 that had none.", "In 14 random cases with no spin in the narrower cells, VASP's r²SCAN+rVV10 gave the saddles' heights over their two ends within 0.008 eV of this program's on average (1.0% of their mean size), and 0.04 eV at worst."], "search": "The learned potential PET-MAD relaxed 72 starts, and then 32 changes to the lowest. Another learned potential relaxed the lowest again. DFT relaxed 6 of the proposed structures. The given state is from one that was taken from the path of a step.", "reaction": "HCOOH(g) → HCOOH*", "its_energy_eV": {"covered": {"rev-vdW-DF2": -0.62, "r²SCAN+rVV10": -0.82, "optB88-vdW": -0.67, "RPBE": 0.36, "range": "1.18 eV, 191% of their mean size (0.20 eV without RPBE)", "signs": "differ, but only by RPBE's"}, "clean": {"rev-vdW-DF2": -0.74, "r²SCAN+rVV10": -0.93, "optB88-vdW": -0.77, "RPBE": -0.09}}, "rise_from_the_clean_face_eV": {"rev-vdW-DF2": 0.12, "r²SCAN+rVV10": 0.11, "optB88-vdW": 0.1, "RPBE": 0.45, "range": "0.35 eV, 179% of their mean size (0.02 eV without RPBE)", "signs": "agree"}, "in_rev-vdW-DF2": {"bonded": "O to 1 Rh", "bonded_on_the_clean_face": "O to 1 Rh", "bonds_to_the_slab_Å": {"O1–Rh(s)": [2.21]}, "own_bonds_Å": {"O1–C2": 1.23, "C2–H3": 1.1, "C2–O4": 1.31, "O4–H5": 1.04}, "bader_charge_e": -0.09, "bader_charges_e": {"O1": -1.12, "C2": 1.56, "H3": 0.08, "O4": -1.11, "H5": 0.5}, "work_function_eV": {"the_layer_alone": 4.13, "with_it": 3.89}, "wavenumbers_cm-1": "64 76 109 151 216 257 667 694 961 1158 1282 1347 1597 2422 2965", "to_the_nearest_spectators_Å": ["O1–H(l) 2.39", "O4–H(l) 2.73", "O4–H(l) 3.41"], "structure_Å": "O1 0.00 0.00 2.10; C2 -0.06 -0.90 2.94; H3 0.06 -0.67 4.02; O4 -0.25 -2.18 2.72; H5 -0.33 -2.33 1.69; Rh(s) -0.19 -0.16 -0.10; H(l) -0.77 2.25 2.37; H(l) -1.21 -4.68 2.21; H(l) 3.15 -2.37 2.43"}, "doubts": ["Some of these results are doubtful; see the notes after them."], "notes_on_the_results": {"doubts": ["In rev-vdW-DF2 1 of 5 starts of HCOOH* on the clean face didn't stay as they were. The lowest of those became COOH* + H*, 0.43 eV below the given state, which may be short-lived."]}, "run_times": ["a search for a fragment's layers with the learned potential PET-MAD (136 atoms): 3,012 s on 16 vCPUs (AMD EPYC).", "anneals by molecular dynamics, and relaxations with a learned potential, and not DFT (88 atoms): 107 s on one shared H100.", "relaxations with a learned potential, and not DFT, 2 runs (88 to 93 atoms): 1 to 3 s each on one shared H100.", "rev-vdW-DF2 relaxation of a slab in our DFT code, 11 runs (88 to 93 atoms): 83 to 365 s each on 16 vCPUs (AMD EPYC, Intel Xeon).", "rev-vdW-DF2 single point on a slab in our DFT code, with a search for lower electronic states, 3 runs (88 to 93 atoms): 38 to 416 s each on 16 vCPUs (AMD EPYC).", "a search for a fragment's poses with the learned potential PET-MAD (69 atoms): 564 s on 16 vCPUs (AMD EPYC).", "a search for a fragment's poses among spectators with the learned potential PET-MAD (93 atoms): 497 s on 16 vCPUs (AMD EPYC).", "r²SCAN+rVV10 single point on a slab in our DFT code, with a search for lower electronic states, 2 runs (88 to 93 atoms): 129 to 201 s each on 16 vCPUs (AMD EPYC).", "optB88-vdW single point on a slab in our DFT code, with a search for lower electronic states, 2 runs (88 to 93 atoms): 55 to 141 s each on 16 vCPUs (AMD EPYC, Intel Xeon).", "RPBE single point on a slab in our DFT code, with a search for lower electronic states, 2 runs (88 to 93 atoms): 44 to 49 s each on 16 vCPUs (AMD EPYC).", "rev-vdW-DF2 force constants of an adsorbate by finite differences in our DFT code (93 atoms): 1,824 s on 16 vCPUs (Intel Xeon)."]}